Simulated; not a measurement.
{"formula": "PtSb", "space_group": "P6_3/mmc", "property": "surface energy and work function", "of": {"face": "(0 0 0 1)", "terminations": ["Pt, with Sb at 1.38 Å beneath it as cut", "Sb, with Pt at 1.38 Å beneath it as cut"]}, "method": {"name": "r²SCAN on a slab", "program": "dft", "known_error": "In our r²SCAN tests, work functions were 0.2 eV too low on average and up to 0.7 (37 faces of 16 crystals), and five elements' mean surface energies within 21% of measurement; compounds' are untested."}, "notes": ["The surface stress is rough: in our test on one face of a metal, it went from 0.8 to 1.9 N/m with the mesh and the thickness.", "The cut breaks 19.8 Pt–Sb (2.78 Å) and 6.6 Pt–Pt (2.76 Å) bonds per nm², for the two new faces together.", "The slab's two sides differ, so its energy and stress are their means, and any pair of numbers is in the order of the terminations.", "The slab is bare and stoichiometric. A learned potential (PET-OMat) chose its cut and starting positions, from which r²SCAN relaxed it, with its middle held. A reconstruction may have been missed, and no other thickness was tried.", "The values leave out spin–orbit coupling."], "caution": "Some of these results are doubtful; see the notes after them.", "values": {"mean_surface_energy_J_per_m2": 0.68, "work_function_eV": [4.6, 4.65], "mean_tensile_surface_stress_averaged_over_directions_N_per_m": 2.2, "outer_atoms_move_out_from_slab_middle_A": [{"Pt": -1.3}, {"Sb": -0.1}]}, "structure": {"cell": {"a": 4.179, "c": 5.528}, "sites": [["Pt", "2a", 0, 0, 0], ["Sb", "2c", "1/3", "2/3", 0.25]], "relaxed_in": "r²SCAN", "starting_structure": "a measured one from the Crystallography Open Database", "slab": {"atoms": 24, "thickness_A": 16.6, "surface_cell": {"a": 4.18, "b": 7.24, "gamma": 90.0}}}, "ground_state": {"method": "r²SCAN", "program": "dft", "energy_above_hull_meV_per_atom": 12, "magnetic_order": "none"}, "notes_on_the_results": {"notes": ["Relaxing forms new Pt–Sb bonds of 2.72 Å in place of severed ones, and doubles the face's cell.", "It moves Pt atoms by up to 2.8 Å, so the values are of a face that has rearranged, and may no longer end as it was cut."]}, "run_times": {"this_property": ["The learned potential PET-OMat, first guess at the structure, which DFT may not use (4 atoms): 8 s on 4 vCPUs (AMD EPYC).", "The learned potential PET-OMat, screening and relaxations of candidate slabs, 3 runs (at most 112 atoms): from 31 s (1 face) to 93 s (13 faces) on 16 vCPUs, summing to 3.0 min.", "r²SCAN relaxation in a fixed cell, 4 runs (cell with vacuum): from 15 s (16 atoms, 63 k-points, 4 steps) to 3.0 min (40 atoms, 30 k-points, 12 steps) on 16 vCPUs (AMD EPYC), summing to 6.0 min.", "r²SCAN single point, 6 runs: from 12 s (8 atoms, 1,248 k-points) to 2.0 min (24 atoms, 104 k-points, cell with vacuum) on 16 vCPUs (AMD EPYC), summing to 6.2 min.", "r²SCAN single point, 2 runs (4 atoms): 34 s (2,340 k-points) and 47 s (2,288 k-points) on 4 vCPUs (AMD EPYC).", "Together these used 4.2 vCPU-hours.", "These runs were for 4 cuts of its faces together."]}}